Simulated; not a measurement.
{"formula": "CaAg2GeS4", "space_group": "I222", "property": "elastic stiffness", "method": {"name": "r²SCAN, from the stresses under strains of about 1% with the atoms relaxed, at 0 K", "program": "dft", "known_error": "In our tests of r²SCAN on semiconductors and insulators without moments, the bulk modulus was typically 6% from the measured one (167 crystals), and the shear modulus 4%, mostly too high (57)."}, "notes": ["The constants are the independent ones, in Voigt's notation, with x along a and y in the plane of a and b.", "The first three moduli are a polycrystal's, as Hill's means of Reuss's and Voigt's bounds, and they give the sound speeds and the Debye temperature. The hydrostatic bulk modulus is a single crystal's, in the limit of zero pressure. The minimum conductivity is Cahill's estimate of what vibrations alone would carry in the same solid fully disordered, at high temperature, and isn't the crystal's.", "An elastically stable crystal can still have unstable vibrations.", "The remaining notes are on the crystal's structure and ground state.", "r²SCAN puts Cu's and Ag's filled d levels too high, so such a compound's gap is typically 0.6 to 1.1 eV too narrow, and can close."], "structure": {"cell": {"a": 6.842, "b": 7.147, "c": 7.164}, "sites": [["Ag", "4g", 0, 0.2914, 0], ["Ca", "2b", 0.5, 0, 0], ["Ge", "2c", 0, 0, 0.5], ["S", "8k", 0.1866, 0.1817, 0.3225]], "relaxed_in": "r²SCAN", "starting_structure": "a calculated one, made by putting other elements into a structure from the Materials Project or the Crystallography Open Database and relaxing it with the learned potential PET-OMat"}, "values": {"bulk_modulus_GPa": 42.6, "shear_modulus_GPa": 12.2, "young_modulus_GPa": 33.5, "poisson_ratio": 0.37, "elastically_stable": true, "elastic_constants_GPa": {"C11": 104, "C12": 32.8, "C13": 44.7, "C22": 68.2, "C23": 28.4, "C33": 41.2, "C44": 9.6, "C55": 9.9, "C66": 11.9}, "density_g_per_cm3": 4.33, "hydrostatic_bulk_modulus_GPa": 37.9, "bulk_modulus_bounds_GPa": [37.9, 47.3], "shear_modulus_bounds_GPa": [11.0, 13.5], "universal_anisotropy_index": 1.4, "bulk_over_shear_modulus": 3.48, "young_moduli_along_x_y_z_GPa": [55.7, 48.6, 18.5], "linear_compressibilities_along_x_y_z_per_TPa": [-1.75, 6.46, 21.7], "longitudinal_sound_speed_km_per_s": 3.69, "transverse_sound_speed_km_per_s": 1.68, "mean_sound_speed_km_per_s": 1.89, "debye_temperature_K": 202, "minimum_lattice_thermal_conductivity_W_per_m_K": 0.5}, "ground_state": {"method": "r²SCAN", "program": "dft", "energy_above_hull_meV_per_atom": 33, "magnetic_order": "none"}, "run_times": {"this_property": ["r²SCAN relaxation in a fixed cell for the elastic constants, 7 runs (8 atoms, 288 k-points): from 10 s (1 step) to 30 s (5 steps) on 16 vCPUs (AMD EPYC), summing to 2.6 min.", "r²SCAN single point for the elastic constants (8 atoms, 288 k-points): 16 s on 4 vCPUs (AMD EPYC).", "Together these used 43 vCPU-minutes."]}}